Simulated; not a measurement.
{"formula": "Cd3AsI2Br", "space_group": "Pm", "property": "spin–orbit splittings at the band edges", "method": {"name": "r²SCAN with spin–orbit coupling", "program": "dft", "known_error": "In our tests on 11 semiconductors with no atom heavier than tellurium, r²SCAN's split-off energies were typically 5% under the measured ones (in Carrier and Wei, arXiv:cond-mat/0403409), while its gaps are usually too narrow, and its spin splittings have had only one test against measurement (Sakano et al., arXiv:1205.3005)."}, "notes": ["The bands, and so the gap, were made self-consistent with spin–orbit coupling, with no atom moved.", "Coordinates of k are in the reciprocal axes of the conventional cell.", "The remaining notes are on the crystal's structure and ground state.", "The gap in r²SCAN+rVV10 is typically 20 to 30% too narrow, by our tests."], "structure": {"cell": {"a": 7.238, "b": 4.532, "c": 7.634, "beta": 90.97}, "sites": [["Cd", "1a", 0, 0, 0], ["Cd", "1a", 0.4865, 0, 0.7532], ["Cd", "1b", 0.0473, 0.5, 0.569], ["As", "1a", 0.1384, 0, 0.6967], ["I", "1b", 0.153, 0.5, 0.1981], ["I", "1b", 0.6372, 0.5, 0.5529], ["Br", "1a", 0.6441, 0, 0.0682]], "relaxed_in": "r²SCAN+rVV10", "starting_structure": "a calculated one, made by putting other elements into a structure from the Materials Project or the Crystallography Open Database and relaxing it with the learned potential PET-OMat"}, "values": {"r²SCAN_gap_without_the_coupling_eV": 1.46, "r²SCAN_gap_with_the_coupling_eV": 1.41, "valence_top_at": "near k = (0.01, 0, 0.01)", "conduction_bottom_at": "near k = (0.01, 0, 0.01)", "valence_spin_splitting_meV": 0, "valence_spin_splitting_coefficient_α_eV_Å": 0.06, "conduction_spin_splitting_meV": 6, "conduction_spin_splitting_coefficient_α_eV_Å": 0.32}, "ground_state": {"method": "r²SCAN+rVV10", "program": "dft", "energy_above_hull_meV_per_atom": 33, "magnetic_order": "none"}, "notes_on_the_results": {"notes": ["Without the coupling, neither edge is a threefold level that lies clear of the other bands, so no split-off energy is given.", "Spins at the valence edge: the band's two branches lie within 1 meV of each other. Near Γ they part by 2αk, with a linear coefficient α of 0.06 eV Å along [0 1 0], under 0.05 roughly along [1 0 −1], and next to nothing at right angles to both. The spins mix Rashba's pattern with Dresselhaus's. Their component along any one axis makes up at most 88% of their squared length, with each direction of k weighted by its splitting squared. But the spin–orbit field that splits the branches keeps less to one axis than the spins do, since they follow it more fully along some axes than along others. The field's share, which is the largest α² over the sum of α² along α's three principal axes, is 83%, and counts as the overall share. Rashba's pattern makes up 71% of the spins' squared length, with the same weights.", "Spins at the conduction edge: the band's two branches lie 6.2 meV apart. The edge lies 0.010 Å⁻¹ from Γ, where time reversal makes them meet, and 1.1 meV lower than the band there. Near Γ they part by 2αk, with a linear coefficient α of 0.32 eV Å roughly along [1 0 2], 0.21 along [0 1 0], and next to nothing at right angles to both. The spins circle round the point at right angles to k, in Rashba's pattern. Their component along any one axis makes up at most 69% of their squared length, with each direction of k weighted by its splitting squared. Rashba's pattern makes up 91% of the spins' squared length, with the same weights."]}, "run_times": {"this_property": ["r²SCAN single point, 2 runs (7 atoms): 15 s (48 k-points) and 27 s (144 k-points) on 4 vCPUs (Intel Xeon).", "r²SCAN single point with band energies, 2 runs (7 atoms, 48 k-points): 20 s (bands at 18 k-points) and 34 s (bands at 94 k-points) on 4 vCPUs (Intel Xeon).", "r²SCAN+SOC single point with band energies (7 atoms, 48 k-points, with a search for the band edges over many further k-points): 36 s on 16 vCPUs (AMD EPYC).", "Together these used 16 vCPU-minutes."]}}